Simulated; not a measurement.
{"formula": "Sc3CrO6", "space_group": "R-3", "property": "relaxed structure and ground state", "method": {"name": "r²SCAN+U (U = 1 eV on Cr)", "program": "dft", "in_general": "The crystal is relaxed with density functional theory in a plane-wave PAW code, using r²SCAN+U, with spin. That is r²SCAN, a meta-GGA functional, with Dudarev's U of 1.4 eV on Ti, 1 eV on V, 1 eV on Cr, 1.7 eV on Mn, 2.5 eV on Fe, 2.3 eV on Co, 2.4 eV on Ni, 2.7 eV on Mo and 3 eV on W. DFT starts from a learned potential's guess (PET-MAD or PET-OMat) where that lies near the starting structure, and from the starting structure too where the guess goes far. A few collinear magnetic orders are tried wherever a moment survives, and the relaxation keeps the starting symmetry unless such an order, or an order of the orbitals, lowers it. All this is at 0 K, for perfectly ordered crystals, without zero-point energy, spin–orbit coupling or long-range dispersion forces. Each U acts on the metal's d orbitals, made orthogonal to its neighbours' orbitals. Shinagawa et al. fitted the values to oxides' enthalpies and cathodes' voltages (2026, arXiv:2611.35542), and we refitted V's and Fe's to measured enthalpies, since theirs act on other orbitals and are too strong on these. With a U the d electrons can settle in several states. So where a magnetic ion's electrons have a choice of orbitals, or a magnet has little or no gap, the DFT code searches for the lowest state within the cell. Where its orbitals have less symmetry than the crystal, the atoms are free to follow. Bonding puts some charge into orbitals that are formally empty, most often under 0.4 of an electron for each orbital and spin, but up to about 0.75 in those that point at the anions around trivalent or tetravalent Mn or Ni. So a d shell's printed occupations add up to more than its ion's count, by about 0.3 for a divalent ion in an oxide, 1 for a trivalent one, 2 for a tetravalent one, and 2 to 4.5 where it is formally empty.", "caveats": ["The reference energies of O₂, F₂, Cl₂ and each metal with a U, and most values of U, were fitted to measured formation enthalpies, which may have included this crystal's."]}, "structure": {"cell": {"a": 8.773, "c": 10.225}, "sites": [["Sc", "18f", 0.0426, 0.2673, 0.2051], ["Cr", "3a", 0, 0, 0], ["Cr", "3b", 0, 0, 0.5], ["O", "18f", 0.0247, 0.2087, 0.4009], ["O", "18f", 0.0274, 0.1867, 0.8784]], "relaxed_in": "r²SCAN+U (U = 1 eV on Cr)", "starting_structure": "a calculated one from the Alexandria database", "before_relaxation": {"space_group": "R-3", "cell": {"a": 8.86, "c": 10.345}, "sites": [["Sc", "18f", 0.0423, 0.267, 0.2058], ["Cr", "3a", 0, 0, 0], ["Cr", "3b", 0, 0, 0.5], ["O", "18f", 0.025, 0.2104, 0.4011], ["O", "18f", 0.0273, 0.1868, 0.8772]]}}, "values": {"volume_Å3_per_atom": 11.36, "density_g_per_cm3": 4.14, "formation_energy_eV_per_atom": -3.561, "band_gap_eV": 3.26, "least_direct_gap_eV": 3.26, "magnetic_order": "ferromagnetic", "net_spin_moment_μB_per_formula_unit": 3.0, "largest_atomic_spin_moment_μB": 2.46}, "notes_on_the_results": {"notes": ["Relaxed Sc₃CrO₆: space group R-3, 20 atoms in the primitive cell, 11.36 Å³ per atom, 4.14 g/cm³", "Neighbours: Sc has 6 O at 2.05 to 2.17 Å. Cr1 has 6 O at 1.97 Å [CrO₆ octahedron, angles 85 to 95°]. Cr2 has 6 O at 2.01 Å [CrO₆ octahedron, angles 83 to 97°]. O1 has 1 Cr at 2.01 Å and 3 Sc (1 at 2.05 and 2 at 2.17 Å). O2 has 1 Cr at 1.97 Å and 3 Sc (1 at 2.09, 1 at 2.10 and 1 at 2.14 Å). The shortest Sc–Cr distance is 3.03 Å and Sc–Sc 3.23 Å.", "Formation energy: −3.561 eV per atom, from hcp Sc (space group P6_3/mmc, ferromagnetic in r²SCAN, unlike the real metal; the moments lower it by about 40 meV per atom), Cr's fitted energy and O₂'s fitted energy.", "Magnetism: undecided, since the lowest states are too close to rank with confidence. One has opposed spins and no net moment, and the results here are for another, which is ferromagnetic, with a net moment of 3.00 μB per formula unit (μ₀M = 0.308 T). The moments within atomic spheres, whose radii are about 0.4 of each atom's shortest bond and so grow with it, are Cr1 2.40, Cr2 2.46 μB.", "No state is clearly lower than this one, of those found from eight collinear starts. On the structure relaxed from parallel spins, rougher runs with fewer k-points give the states these energies in meV per Cr, by the share of pairs that are opposed: half of Cr1–Cr2 at 5.11 Å, half at 5.34 Å and all of Cr2–Cr2 at 6.11 Å, −0.2; none of Cr1–Cr2 at 5.11 Å, 2/3 at 5.34 Å and 2/3 of Cr2–Cr2 at 6.11 Å, −0.1; all of Cr1–Cr2 at 5.11 Å, 1/3 at 5.34 Å and 2/3 of Cr2–Cr2 at 6.11 Å, −0.1; parallel, 0. With the full k-points, and relaxed only where that promised a gain, the best other state lies 0.2 meV per Cr lower. That is within these runs' error, and here parallel spins are shown. The gap depends on the order: in r²SCAN+U and on the same k-points, the other state, with opposed spins and no net moment, has a gap that is 0.24 eV wider. The list leaves out further states, from 0.0 up.", "Occupations of the d shells' natural orbitals, out of 1 for each spin, with U = 1 eV on Cr: Cr1, majority 0.98 × 3, 0.31 × 2 and minority 0.24 × 2, 0.10 × 3; Cr2, majority 0.98 × 3, 0.30 × 2 and minority 0.24 × 2, 0.09 × 2, 0.08.", "Band gap (r²SCAN+U): 3.26 eV, direct, at the zone-boundary point k = (0.5, 0.5, 0). Both edges belong to the majority spin. Here k is in the reciprocal axes of the conventional cell."]}, "run_times": {"this_calculation": ["The learned potential PET-OMat, first guess at the structure, which DFT may not use (20 atoms): 12 s on 4 vCPUs (AMD EPYC).", "r²SCAN+U single point, 5 runs: from 7 s (20 atoms, 32 k-points, light settings) to 26 s (40 atoms, 16 k-points, spin-polarised, light settings) on 4 vCPUs, summing to 68 s.", "r²SCAN+U single point, 10 runs (spin-polarised): from 11 s (40 atoms, 16 k-points, light settings) to 93 s (80 atoms, 54 k-points) on 16 vCPUs (AMD EPYC), summing to 4.6 min.", "r²SCAN+U relaxation (20 atoms, 54 k-points, spin-polarised, 5 steps): 14 s on 16 vCPUs (AMD EPYC).", "r²SCAN+U single point with band energies, 3 runs (20 atoms, 6×6×6 k-mesh, spin-polarised): from 16 s (bands at 62 k-points) to 18 s (bands at 45 k-points) on 16 vCPUs (AMD EPYC), summing to 50 s.", "Together these used 96 vCPU-minutes."]}}